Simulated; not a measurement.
{"formula": "Na3TcO4", "space_group": "P2/c", "property": "refractive index and optical absorption", "method": {"name": "r²SCAN by independent particles, moved to HSE06's gap, without excitons, local fields, phonons or spin–orbit coupling", "program": "dft", "known_error": "We have no test on magnets, and in our tests on 54 other crystals with direct gaps over 1.2 eV, it missed the refractive index measured below the gap by 3% on average."}, "notes": ["The onsets share the error of HSE06's gap. In our one test on a magnet of a 4d or 5d metal HSE06's gap was about 2 eV wider than the measured one, and in 44 magnetic insulators of 3d metals it missed by 0.7 eV on average.", "The remaining notes are on the crystal's structure and ground state.", "r²SCAN can choose the wrong magnetic order, or give one to a crystal that really has none."], "caution": "Some of these results are doubtful; see the notes after them.", "structure": {"cell": {"a": 5.689, "b": 6.402, "c": 5.425, "beta": 110.07}, "sites": [["Na", "2e", 0, 0.1167, 0.25], ["Na", "2e", 0, 0.6222, 0.25], ["Na", "2f", 0.5, 0.3813, 0.25], ["Tc", "2f", 0.5, 0.8709, 0.25], ["O", "4g", 0.278, 0.3281, 0.5412], ["O", "4g", 0.3039, 0.1038, 1.0037]], "relaxed_in": "r²SCAN", "starting_structure": "a guess, made by putting other elements into another crystal's structure, and relaxing or resizing it with learned potentials"}, "values": {"refractive_index_at_long_wavelengths": 2.21, "electronic_permittivity": 4.88, "refractive_index_at_589_nm": 2.03, "refractive_index_at_589_nm_by_polarisation": {"perpendicular to the ab plane": 1.82, "along a": 1.93, "along b": 2.41}, "birefringence_at_long_wavelengths": 0.329, "birefringence_at_589_nm": 0.585, "abbe_number": null, "onset_of_direct_absorption_at_1_per_μm_eV": 1.62, "onset_above_band_gap_eV": 0.19, "onset_of_direct_absorption_at_10_per_μm_eV": 1.75, "direct_absorption_at_589_nm_per_μm": 17, "efficiency_of_an_ideal_solar_cell_0.5_μm_thick_by_direct_absorption_percent": 22.6}, "ground_state": {"method": "r²SCAN", "program": "dft", "energy_above_hull_meV_per_atom": 0, "magnetic_order": "ferromagnetic", "kind_of_order_is_decided_in_this_method": false}, "notes_on_the_results": {"notes": ["Every transition is moved up by 1.34 eV, which makes the least direct gap 1.56 eV, as in HSE06. The band gap in HSE06 is 1.42 eV, and without phonons nothing is absorbed between the two.", "The transition across r²SCAN's least direct gap, at Γ, is forbidden or nearly so: its Kane energy 2|p|²/m is under 0.01 eV. The first transition at that point whose mean Kane energy is 1 eV or more lies 2.81 eV higher.", "The polarisations' onsets lie close together: their spread, from where one reaches 1 per μm to where all do, is 0.05 eV.", "Up to 9 eV, the mean ε₂, smoothed by 0.1 eV, has 5 peaks, of which the lowest in energy and the most prominent are 4.1 at 1.9 eV, 4.9 at 4.9 eV, 3.9 at 6.0 eV and 7.1 at 8.2 eV.", "Light of 589 nm lies above the direct gap, so the index there is the real part of a complex one, which we haven't tested and which can change fast with the wavelength. The mean index doesn't rise from 656 nm to 486, where it is 2.48 and 1.52, so it has no Abbe number.", "Sunlight (AM1.5G) offers 31.9 mA/cm² above the band gap of 1.42 eV, of which a film 500 nm thick on a mirror, with no reflection at its front, absorbs 21.9 by direct transitions. With only the radiative loss of a perfect absorber with that gap, a film's efficiency would be 22.6%. That is as uncertain as the absorption near the edge.", "The shift exceeds the gap that it corrects, so the strength of the absorption near the edge is uncertain. Where that absorption is strong, the index is uncertain too, even at long wavelengths. In a magnet one shift for all transitions is crude, and those within an ion's own shell, which colour many such crystals, are missing.", "HSE06 can hold up moments and open a false gap in a compound of a 4d or 5d metal that is really a metal, as many ruthenates and molybdates are.", "The remaining notes are on the crystal's structure and ground state.", "Learned potentials relaxed some other structures of this formula and put them higher, and DFT didn't calculate them, so one may still be lower.", "The magnetic order is undecided, since the lowest states are too close to rank with confidence.", "The gap depends on the order: in r²SCAN and on the same k-points, another state, with opposed spins and no net moment, has a gap of 0.43 eV.", "Without a U, the gap in r²SCAN of a compound with moments on an open d shell can be several times too narrow."]}, "run_times": {"this_property": ["HSE06 single point with band energies (16 atoms, 40 k-points, bands at 7 k-points, spin-polarised): 42 s on 16 vCPUs (AMD EPYC).", "r²SCAN single point with independent-particle optics (16 atoms, 480 k-points, 120-point k-mesh for the optics, 121 bands, k·p interpolation between the k-points, spin-polarised): 60 s on 16 vCPUs (AMD EPYC).", "r²SCAN single point with independent-particle optics (16 atoms, 480 k-points, 1 k-point for the optics, 29 empty bands, spin-polarised): 53 s on 16 vCPUs (AMD EPYC).", "Together these used 41 vCPU-minutes."]}}